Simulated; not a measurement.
{"formula": "MgHf12In3", "space_group": "P4/mmm", "property": "plasma frequency and Fermi velocity", "method": {"name": "r²SCAN", "program": "The DFT code and BoltzTraP2 26.3.1", "known_error": "In our tests on 28 metals, its plasma frequencies missed the measured ones by 13% in the median and were mostly too high, most of all in the magnets Fe and FeSn, at 1.7 and 2.6 times the measured."}, "notes": ["BoltzTraP2 interpolated the bands from 1012 irreducible k-points. The sums over the Fermi surface are at 300 K, without spin–orbit coupling. The plasma frequency is Drude's, unscreened. All electrons are taken to have one mean free path λ, which isn't calculated. Correlations that make electrons heavier are left out."], "values": {"plasma_frequency_eV": 2.6, "rms_fermi_velocity_1e5_m_per_s": 2.62, "resistivity_times_mean_free_path_1e-16_ohm_m2": 20.8, "lowest_plasma_frequency_eV": 2.5, "highest_plasma_frequency_eV": 2.79, "resistivity_times_mean_free_path_along_best_axis_1e-16_ohm_m2": 19.4, "resistivity_times_mean_free_path_along_worst_axis_1e-16_ohm_m2": 21.6}, "structure": {"cell": {"a": 4.415, "c": 17.668}, "sites": [["Mg", "1a", 0, 0, 0], ["Hf", "1c", 0.5, 0.5, 0], ["Hf", "1d", 0.5, 0.5, 0.5], ["Hf", "2h", 0.5, 0.5, 0.2509], ["Hf", "4i", 0, 0.5, 0.125], ["Hf", "4i", 0, 0.5, 0.3751], ["In", "1b", 0, 0, 0.5], ["In", "2g", 0, 0, 0.2496]], "relaxed_in": "r²SCAN", "starting_structure": "a calculated one from the Alexandria database"}, "ground_state": {"method": "r²SCAN", "program": "dft", "energy_above_hull_meV_per_atom": 27, "magnetic_order": "none"}, "notes_on_the_results": {"notes": ["The plasma frequency is 2.50 eV in the ab plane and 2.79 along c, with a root mean square of 2.60. On their own k-mesh, these sums have 0.81 states per eV and atom at the Fermi level.", "The resistivity times λ is 21.6 × 10⁻¹⁶ Ω m² in the ab plane and 19.4 along c, with a harmonic mean of 20.8."]}, "run_times": {"this_property": ["r²SCAN single point with band energies, 9 runs (16 atoms, 243 k-points): from 13 s (bands at 40 k-points) to 3.4 min (bands at 1,012 k-points) on 16 vCPUs (Intel Xeon), summing to 15 min.", "BoltzTraP2, band interpolation and Boltzmann transport, 5 runs (16 atoms, 11 bands): from 2 s (40 irreducible k-points) to 8 s (1,012 irreducible k-points) on 4 vCPUs (AMD EPYC), summing to 21 s.", "Together these used 4.0 vCPU-hours."]}}